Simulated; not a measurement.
{"series": "infrared bands: on bare Ge(100), with buckled dimers (p(2×2)): MoO₂Cl₂ loses one Cl after another, the first as it arrives from the gas", "what_changes": "the number of ligands already lost", "about": "These values are gathered from the members' own records, and the series may have further members that aren't given here. A pair of members is compared in the methods that have both. The methods disagree on it if two put it in opposite orders, each by more than any stated margin, and it's otherwise too close to tell if one is within that margin. Signs are counted likewise. A percentage is null where the mean size is within the margin. Agreement between methods doesn't show that they're right.", "quantities": [{"quantity": "the harmonic wavenumber of the highest heavy-atom stretch of O on M, after the step, in cm⁻¹", "methods_and_checks": ["Plane-wave PAW DFT on slabs in VASP 6.6.1, with each method's force constants at its own minimum, for the atoms around the named group alone. In the quantity's name, M stands for an added group's central atom, A for one of the face's own atoms other than C, N, O or a chalcogen, and Hal for a halogen. A mean is over r²SCAN+rVV10's modes of that motion, by our code's assignment, whatever their phase or intensity, so neither it nor a highest mode need be where a member's band peaks. The other methods' modes are matched to those. Anharmonicity, which these values lack, lowers a stretch of H by about 4%, or more if it's hydrogen-bonded. Against 31 measured bands of groups on semiconductors, r²SCAN+rVV10's wavenumbers (with anharmonicity for stretches of H, and otherwise harmonic) are a median 0.6% off, or 12 cm⁻¹, with 12 too high. 30 are within 6%, and the worst is 7% off. Of 23 differences of 20 cm⁻¹ or more between like bands, 23 have the right sign, and their median error is 30%. That passed our marks, which were a median of 2.5%, nine in ten within 6%, four signs in five, and differences to 50%."], "members": [{"member": "0", "note": "Here it's the highest heavy-atom stretch of O on Mo.", "r²SCAN+rVV10": 983.0, "rev-vdW-DF2": 938.0, "PBEsol": 962.0}, {"member": "1", "note": "Here it's the highest heavy-atom stretch of O on Mo.", "r²SCAN+rVV10": 959.0, "rev-vdW-DF2": 916.0, "PBEsol": 945.0}], "agreement": {"margin": 10.0, "all methods": {"on_each_member's_sign": {"agree": 2, "disagree": 0}, "on_each_pair's_order": {"agree": 1, "disagree": 0}}, "rev-vdW-DF2 against r²SCAN+rVV10": {"on_each_member's_sign": {"agree": 2, "disagree": 0}, "on_each_pair's_order": {"agree": 1, "disagree": 0}, "mean_difference": -44.0, "mean_absolute_difference_as_percent_of_the_mean_size": 4.5, "mean_absolute_difference_in_changes_between_members_as_percent_of_their_mean_size": 8.3}, "PBEsol against r²SCAN+rVV10": {"on_each_member's_sign": {"agree": 2, "disagree": 0}, "on_each_pair's_order": {"agree": 1, "disagree": 0}, "mean_difference": -17.5, "mean_absolute_difference_as_percent_of_the_mean_size": 1.8, "mean_absolute_difference_in_changes_between_members_as_percent_of_their_mean_size": 29.2}}}, {"quantity": "the harmonic wavenumber of the highest heavy-atom stretch of O on A and M, after the step, in cm⁻¹", "methods_and_checks": ["Plane-wave PAW DFT on slabs in VASP 6.6.1, with each method's force constants at its own minimum, for the atoms around the named group alone. In the quantity's name, M stands for an added group's central atom, A for one of the face's own atoms other than C, N, O or a chalcogen, and Hal for a halogen. A mean is over r²SCAN+rVV10's modes of that motion, by our code's assignment, whatever their phase or intensity, so neither it nor a highest mode need be where a member's band peaks. The other methods' modes are matched to those. Anharmonicity, which these values lack, lowers a stretch of H by about 4%, or more if it's hydrogen-bonded. Against 31 measured bands of groups on semiconductors, r²SCAN+rVV10's wavenumbers (with anharmonicity for stretches of H, and otherwise harmonic) are a median 0.6% off, or 12 cm⁻¹, with 12 too high. 30 are within 6%, and the worst is 7% off. Of 23 differences of 20 cm⁻¹ or more between like bands, 23 have the right sign, and their median error is 30%. That passed our marks, which were a median of 2.5%, nine in ten within 6%, four signs in five, and differences to 50%."], "members": [{"member": "0", "note": "Here it's the highest heavy-atom stretch of O on Ge and Mo.", "r²SCAN+rVV10": 697.0, "rev-vdW-DF2": 668.0, "PBEsol": 686.0}, {"member": "1", "note": "Here it's the highest heavy-atom stretch of O on Ge and Mo.", "r²SCAN+rVV10": 646.0, "rev-vdW-DF2": 637.0, "PBEsol": 650.0}], "agreement": {"margin": 10.0, "all methods": {"on_each_member's_sign": {"agree": 2, "disagree": 0}, "on_each_pair's_order": {"agree": 1, "disagree": 0}}, "rev-vdW-DF2 against r²SCAN+rVV10": {"on_each_member's_sign": {"agree": 2, "disagree": 0}, "on_each_pair's_order": {"agree": 1, "disagree": 0}, "mean_difference": -19.0, "mean_absolute_difference_as_percent_of_the_mean_size": 2.8, "mean_absolute_difference_in_changes_between_members_as_percent_of_their_mean_size": 39.2}, "PBEsol against r²SCAN+rVV10": {"on_each_member's_sign": {"agree": 2, "disagree": 0}, "on_each_pair's_order": {"agree": 1, "disagree": 0}, "mean_difference": -3.5, "mean_absolute_difference_as_percent_of_the_mean_size": 1.1, "mean_absolute_difference_in_changes_between_members_as_percent_of_their_mean_size": 29.4}}}, {"quantity": "the harmonic wavenumber of the highest heavy-atom stretch of Hal on A, after the step, in cm⁻¹", "methods_and_checks": ["Plane-wave PAW DFT on slabs in VASP 6.6.1, with each method's force constants at its own minimum, for the atoms around the named group alone. In the quantity's name, M stands for an added group's central atom, A for one of the face's own atoms other than C, N, O or a chalcogen, and Hal for a halogen. A mean is over r²SCAN+rVV10's modes of that motion, by our code's assignment, whatever their phase or intensity, so neither it nor a highest mode need be where a member's band peaks. The other methods' modes are matched to those. Anharmonicity, which these values lack, lowers a stretch of H by about 4%, or more if it's hydrogen-bonded. Against 31 measured bands of groups on semiconductors, r²SCAN+rVV10's wavenumbers (with anharmonicity for stretches of H, and otherwise harmonic) are a median 0.6% off, or 12 cm⁻¹, with 12 too high. 30 are within 6%, and the worst is 7% off. Of 23 differences of 20 cm⁻¹ or more between like bands, 23 have the right sign, and their median error is 30%. That passed our marks, which were a median of 2.5%, nine in ten within 6%, four signs in five, and differences to 50%."], "members": [{"member": "0", "note": "Here it's the highest heavy-atom stretch of Cl on Ge.", "r²SCAN+rVV10": 376.0, "rev-vdW-DF2": 352.0, "PBEsol": 367.0}, {"member": "1", "note": "Here it's the highest heavy-atom stretch of Cl on Ge.", "r²SCAN+rVV10": 395.0, "rev-vdW-DF2": 371.0, "PBEsol": 385.0}], "agreement": {"margin": 10.0, "all methods": {"on_each_member's_sign": {"agree": 2, "disagree": 0}, "on_each_pair's_order": {"agree": 1, "disagree": 0}}, "rev-vdW-DF2 against r²SCAN+rVV10": {"on_each_member's_sign": {"agree": 2, "disagree": 0}, "on_each_pair's_order": {"agree": 1, "disagree": 0}, "mean_difference": -24.0, "mean_absolute_difference_as_percent_of_the_mean_size": 6.2, "mean_absolute_difference_in_changes_between_members_as_percent_of_their_mean_size": 0.0}, "PBEsol against r²SCAN+rVV10": {"on_each_member's_sign": {"agree": 2, "disagree": 0}, "on_each_pair's_order": {"agree": 1, "disagree": 0}, "mean_difference": -9.5, "mean_absolute_difference_as_percent_of_the_mean_size": 2.5, "mean_absolute_difference_in_changes_between_members_as_percent_of_their_mean_size": 5.3}}}]}